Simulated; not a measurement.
{"formula": "Gd(OH)S", "space_group": "P2_1/m", "property": "Mössbauer parameters", "of": {"nucleus": "155Gd"}, "method": {"name": "r²SCAN", "program": "dft", "known_error": "In our tests its isomer shifts missed 17 measured ones by 0.02 mm/s on average, of a range of 0.7."}, "notes": ["The parameters are for atoms at rest. Velocities are for the γ ray of 86.5 keV. The coupling is eQVzz, for the ground level's tabulated quadrupole moment Q of +1270 mb (Stone, IAEA, INDC(NDS)-0833, 2021).", "The isomer shift is against a source in SmPd₃, from the density at the nucleus by a straight line that is fitted to the measured shifts of 17 sites. Thirteen of those sites are in closely related silicides, and none is in an oxide. In our tests on three metals, Vzz was 0.4 to 1.6 times the measured one.", "Spin–orbit coupling is left out, which can move the gradients at and beside Gd. In our tests it moved some heavy elements' by next to nothing, and Bi's in Bi₂Se₃ by over half.", "The gradients are those of the magnetic state, whose order, uneven filling of the orbitals or slight distortion can give a site a gradient or an asymmetry that the structure's symmetry forbids.", "The remaining notes are on the crystal's structure and ground state.", "The gap in r²SCAN is typically 20 to 30% too narrow, by our tests.", "r²SCAN can choose the wrong magnetic order, or give one to a crystal that really has none."], "structure": {"cell": {"a": 5.504, "b": 3.983, "c": 6.416, "beta": 113.61}, "sites": [["Gd", "2e", 0.1498, 0.25, 0.2865], ["O", "2e", 0.8178, 0.25, 0.9101], ["H", "2e", 0.6356, 0.25, 0.8955], ["S", "2e", 0.6939, 0.25, 0.3697]], "relaxed_in": "r²SCAN", "starting_structure": "a calculated one, made by putting other elements into a structure from the Materials Project or the Crystallography Open Database and relaxing it with the learned potential PET-OMat"}, "values": {"sites": {"Gd": {"isomer_shift_mm_per_s": 0.53, "quadrupole_coupling_mm_per_s": 2.76, "Vzz_1e21_V_per_m2": 6.27, "asymmetry": 0.62, "Vzz_axis": "at 81° to its shortest bond (to O)"}}}, "ground_state": {"method": "r²SCAN", "program": "dft", "energy_above_hull_meV_per_atom": 0, "magnetic_order": "antiferromagnetic"}, "notes_on_the_results": {"notes": ["No hyperfine field is given, since in our tests at Eu and Gd its contact part was 3 to 8 times the whole measured field."]}, "run_times": {"this_property": ["r²SCAN single point with electric field gradients (16 atoms, 150 k-points, spin-polarised): 32 s on 16 vCPUs (Intel Xeon)."]}}